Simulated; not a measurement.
{"formula": "RbLiMg(BH4)4", "space_group": "Aea2", "property": "band gap", "method": {"name": "HSE06, without phonons or spin–orbit coupling, but for the values that name the coupling", "program": "dft"}, "notes": ["Coordinates of k are in the reciprocal axes of the conventional cell."], "values": {"band_gap_eV": 7.77, "gap_type": "indirect", "valence_top_at": "Γ", "conduction_bottom_at": "zone-boundary point k = (0, 0, 1)", "least_direct_gap_eV": 7.85, "least_direct_gap_at": "zone-boundary point k = (0, 0, 1)", "band_gap_with_spin_orbit_eV": 7.77}, "structure": {"cell": {"a": 8.124, "b": 9.374, "c": 12.34}, "sites": [["Rb", "4a", 0, 0, 0.0033], ["Li", "4a", 0, 0, 0.3602], ["Mg", "4a", 0, 0, 0.6449], ["B", "8b", 0.1064, 0.1669, 0.5088], ["B", "8b", 0.2444, 0.4976, 0.2565], ["H", "8b", 0.019, 0.1971, 0.5872], ["H", "8b", 0.0248, 0.1887, 0.4278], ["H", "8b", 0.1369, 0.5679, 0.7292], ["H", "8b", 0.1481, 0.0412, 0.5118], ["H", "8b", 0.2148, 0.4099, 0.1851], ["H", "8b", 0.1309, 0.0822, 0.7714], ["H", "8b", 0.2281, 0.2403, 0.5118], ["H", "8b", 0.2653, 0.4292, 0.3387]], "relaxed_in": "r²SCAN", "starting_structure": "a calculated one from the Materials Project"}, "ground_state": {"method": "r²SCAN", "program": "dft", "energy_above_hull_meV_per_atom": 0, "band_gap_eV": 6.96, "magnetic_order": "none"}, "notes_on_the_results": {"notes": ["Spin–orbit coupling doesn't change the gap in r²SCAN on this structure, and so is taken not to change HSE06's."], "on_the_method": {"known_error": "In our tests on 19 crystals other than halides to which it gave over 6 eV, HSE06 missed the measured gap, mostly an edge of absorption, by 0.65 eV on average, and was usually too narrow."}}, "run_times": {"this_property": ["HSE06 single point with band energies (46 atoms, 3×3×3 k-mesh, bands at 5 k-points): 34 s on 16 vCPUs (Intel Xeon).", "r²SCAN+SOC single point with band energies (46 atoms, 3×3×3 k-mesh, with a search for the band edges over many further k-points): 1.8 min on 16 vCPUs (Intel Xeon).", "Together these used 38 vCPU-minutes.", "Of these, the runs added for a study of the band edges with spin–orbit coupling (methods run: r²SCAN+SOC) used 29 vCPU-minutes.", "A calculation may also rest on runs that weren't added for it."]}}